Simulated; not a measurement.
{"material": "amorphous SiO₂/largely crystalline HfO₂ with an oxide layer of 50% Sc and 50% Sr", "family": "dipole layers between amorphous silica and largely crystalline hafnia", "design": {"dopant": "Sr", "codopant": "Sc", "share": 50}, "added_cations_1e14_per_cm2": {"Sc": 3.63, "Sr": 3.63}, "method": "Learned potentials made this structure. NEP89 quenched the two films, and PET-MAD relaxed them, and then, with every mass set to 25 u, melted the middle of the stack at 5000 K, held it at 3200 K for 4.5 ps, cooled it to 1400 K in 9 ps and then to 100 K, and relaxed it. r²SCAN at 500 eV (PAW, Γ point, dipole correction) then relaxed it for up to 12 steps, towards 0.12 eV/Å. Atoms tagged 0 stayed where the potentials put them, and those tagged 2 moved as one body. The undoped stacks' and crystalline oxides' values were calculated beforehand in the DFT code, with the same PAW files. A threshold shift is the vacuum step of a blank, which is the same stack with a layer of HfO₂, less this stack's.", "check_against_measurements": "This method missed its check: for six elements, differences between mean shifts were 0.32 V off, where 0.25 was allowed and predicting no change gives 0.44. That supports a large change's direction, and not its size. The other quantities are unchecked. Measured with Sc alone, in other stacks: −0.05 V for a whole film of its oxide, with fixed charge taken out (Adachi et al., ECS Transactions 11(4), 157, 2007). Measured with Sr alone, in other stacks: the most negative of five caps of unknown dose (Kirsch et al., Applied Physics Letters, 2008), whose shifts were 0.25 to 0.6 V in size (Sivasubramani et al., VLSI Symposium 2007).", "limits": "There is no silicon channel, gate metal or fixed charge, and the layer was put at the interface by hand. The potentials have no explicit long-range electrostatics. PET-MAD's energies favour large dipoles more than r²SCAN's do, so it probably exaggerates differences between layers. The slab's free faces can set its gap. The melt's height is fixed by an assumed volume for each oxide, which the added thickness mostly repeats.", "note": "This is one small glass. Its step scatters from glass to glass by 0.6 to 1.2 V, depending on the layer, so only the mean of many is a prediction. A state's shares are as the DFT code divides it among the atoms, and another division would give other shares.", "zero_of_the_shifts": "The blank only adds HfO₂ to HfO₂, which should shift nothing, yet its vacuum step lies 0.26 ± 0.05 V from that of the stack with no layer, for an unknown cause. So the zero of these shifts is unsure by about that much, and those from the blank were mostly more negative than the measured ones.", "threshold_shift_of_all_cells_V": {"mean": -0.715, "standard_error": 0.079, "cells": 128, "mean_from_the_stack_with_no_layer": -0.45}, "r2SCAN": {"vacuum_step_hafnia_less_silica_eV": -0.482, "slab_gap_eV": 4.22, "highest_filled_state_shares": {"O": 0.93, "Si": 0.0, "Hf": 0.03, "Sr": 0.01, "Sc": 0.03}, "lowest_empty_state_shares": {"O": 0.62, "Si": 0.15, "Hf": 0.16, "Sr": 0.05, "Sc": 0.02}, "threshold_shift_V": -0.524, "largest_force_left_eV_per_angstrom": 0.116, "dopants": {"Sc": {"effective_coordination_number": 5.05, "oxygen_bond_angstrom": 2.083, "share_of_its_oxygens_on_Si": 0.14, "share_of_its_oxygens_on_Hf": 0.86}, "Sr": {"effective_coordination_number": 5.33, "oxygen_bond_angstrom": 2.605, "share_of_its_oxygens_on_Si": 0.48, "share_of_its_oxygens_on_Hf": 0.57}}, "Si_O_Si_bridges": 45, "oxygens_on_one_Si": 6, "O_O_bonds": 0}, "structure_from_the_learned_potentials": {"cell_angstrom": [10.5, 10.5, 29.0], "elements": "O Si O Si O O O O O O Si O Si O O O O Si O Si O O O Si O O Si O O O O Si Si Si O O Si O Si O O O O O O O Si Si Si O Si O Si Si O Si O O O O Si O Si Si O O O O O O Si O O Hf O O Hf Hf Hf Hf O Hf O O Hf O Hf Hf Hf Hf O Hf O O O Hf O O Hf Hf O O O O O O O O O O O Hf Hf O O O O O Hf O Hf Hf O Hf Hf O O O Hf O O O O O O O Hf O O O O O O O O Sr O O Sc O O O O Sc Sr Sc Sr Sc Sr O O O", "tags": "011100111010010010100100011001100000111000110001110100000111101111111011211212222112122221111221122112222122121211212221211211122221121111121211111111111111111111", "positions_angstrom": [[3.092, 1.121, 7.646], [0.303, 8.827, 11.522], [5.445, 5.903, 9.637], [5.787, 8.993, 10.889], [2.183, 6.984, 5.854], [3.866, 6.94, 7.895], [1.676, 2.18, 9.675], [10.36, 7.683, 10.439], [2.972, 0.93, 11.55], [9.058, 6.115, 8.564], [2.867, 9.965, 10.792], [5.565, 9.463, 7.487], [1.804, 0.98, 8.611], [0.47, 5.248, 10.377], [3.583, 2.873, 5.832], [0.832, 9.074, 6.493], [9.537, 2.103, 10.148], [8.568, 6.41, 7.053], [2.052, 10.105, 9.407], [7.041, 9.083, 8.049], [3.903, 4.361, 8.129], [10.193, 8.559, 12.953], [1.005, 6.893, 8.166], [4.42, 4.039, 6.614], [9.868, 6.897, 6.164], [7.706, 6.342, 11.245], [6.952, 1.054, 11.659], [9.535, 0.22, 5.485], [8.294, 2.97, 8.114], [0.596, 1.836, 12.173], [4.35, 9.523, 10.41], [8.001, 0.454, 6.018], [0.483, 0.132, 6.22], [3.167, 1.306, 6.04], [6.786, 10.088, 5.28], [8.024, 4.979, 6.431], [1.885, 5.136, 11.244], [5.625, 4.906, 12.032], [6.799, 3.793, 12.167], [7.524, 7.674, 7.295], [7.779, 2.079, 5.839], [0.487, 0.898, 7.666], [6.857, 8.92, 9.655], [7.764, 4.074, 13.408], [7.997, 10.326, 7.547], [5.934, 3.531, 6.821], [3.774, 6.914, 6.251], [8.081, 2.583, 9.666], [1.939, 2.155, 11.276], [1.957, 8.948, 11.664], [7.532, 3.424, 6.763], [5.507, 7.606, 11.64], [3.947, 5.738, 9.002], [5.308, 9.598, 5.89], [4.627, 8.132, 5.539], [0.841, 7.464, 6.642], [4.285, 0.281, 5.473], [7.065, 1.324, 10.048], [6.337, 10.095, 11.991], [10.241, 10.214, 10.881], [9.821, 1.16, 11.417], [4.343, 5.45, 5.786], [10.451, 6.474, 9.361], [6.149, 6.182, 11.097], [7.569, 3.714, 10.702], [1.664, 5.799, 12.716], [2.418, 3.645, 11.613], [2.929, 5.852, 10.247], [8.464, 1.047, 12.317], [1.712, 0.873, 5.408], [1.82, 5.617, 14.402], [6.143, 2.266, 12.381], [3.754, 3.108, 21.714], [6.645, 8.215, 18.035], [5.376, 3.155, 18.073], [8.954, 8.355, 23.668], [1.42, 8.402, 18.319], [10.251, 3.104, 23.296], [2.34, 8.356, 22.195], [5.003, 3.104, 23.298], [6.475, 10.104, 21.906], [6.715, 1.53, 18.067], [0.203, 3.268, 17.843], [9.003, 6.603, 21.71], [9.198, 10.066, 19.478], [8.954, 1.357, 23.668], [10.251, 6.603, 23.296], [10.252, 10.103, 23.297], [7.588, 1.354, 22.193], [0.188, 2.92, 15.784], [2.632, 8.28, 20.06], [1.405, 4.87, 18.513], [2.764, 6.492, 18.094], [9.003, 10.103, 21.711], [3.705, 8.357, 23.672], [6.574, 4.838, 18.211], [7.623, 10.102, 17.976], [3.705, 4.861, 23.672], [2.339, 4.857, 22.196], [4.095, 6.596, 19.624], [2.186, 8.358, 16.407], [0.895, 4.854, 23.718], [3.705, 1.357, 23.671], [8.954, 4.856, 23.669], [1.226, 6.606, 21.907], [9.313, 4.55, 15.717], [9.005, 3.104, 21.71], [6.148, 8.353, 23.716], [7.861, 1.396, 19.983], [6.476, 3.104, 21.907], [7.976, 3.143, 17.989], [5.002, 10.103, 23.297], [9.275, 3.067, 19.57], [7.845, 8.297, 19.965], [6.147, 1.354, 23.719], [7.981, 6.567, 17.937], [1.225, 3.104, 21.909], [1.226, 10.106, 21.908], [7.589, 4.854, 22.193], [1.361, 1.366, 16.191], [2.338, 1.356, 22.197], [9.238, 6.614, 19.623], [10.369, 8.329, 19.803], [7.588, 8.355, 22.193], [3.901, 10.127, 19.689], [2.634, 4.856, 20.107], [2.763, 3.362, 17.995], [3.754, 10.105, 21.713], [5.002, 6.603, 23.296], [6.475, 6.604, 21.906], [3.754, 6.607, 21.712], [5.145, 4.868, 19.822], [2.67, 1.441, 20.061], [0.896, 8.354, 23.72], [7.872, 4.873, 19.993], [10.34, 1.32, 19.599], [4.0, 3.079, 19.573], [10.417, 4.836, 19.871], [5.337, 6.515, 17.912], [0.896, 1.354, 23.72], [8.818, 8.22, 15.658], [6.147, 4.853, 23.718], [5.142, 8.502, 19.412], [5.579, 8.646, 16.403], [2.65, 10.11, 18.212], [4.18, 3.52, 15.878], [1.648, 4.029, 14.813], [0.185, 6.555, 17.953], [9.491, 6.512, 16.25], [3.295, 5.998, 15.006], [9.172, 1.839, 15.22], [0.58, 6.499, 14.931], [0.069, 9.912, 17.876], [3.868, 7.376, 16.376], [7.323, 10.051, 15.115], [1.357, 1.207, 18.18], [9.349, 6.21, 12.834], [7.706, 3.358, 15.345], [0.449, 9.514, 15.156], [6.38, 4.614, 16.198], [6.447, 1.645, 16.08], [5.155, 1.111, 19.334]]}, "structure_after_r2SCAN": {"cell_angstrom": [10.5, 10.5, 29.0], "elements": "O Si O Si O O O O O O Si O Si O O O O Si O Si O O O Si O O Si O O O O Si Si Si O O Si O Si O O O O O O O Si Si Si O Si O Si Si O Si O O O O Si O Si Si O O O O O O Si O O Hf O O Hf Hf Hf Hf O Hf O O Hf O Hf Hf Hf Hf O Hf O O O Hf O O Hf Hf O O O O O O O O O O O Hf Hf O O O O O Hf O Hf Hf O Hf Hf O O O Hf O O O O O O O Hf O O O O O O O O Sr O O Sc O O O O Sc Sr Sc Sr Sc Sr O O O", "tags": "011100111010010010100100011001100000111000110001110100000111101111111011211212222112122221111221122112222122121211212221211211122221121111121211111111111111111111", "positions_angstrom": [[3.092, 1.121, 7.646], [0.154, 8.866, 11.517], [5.419, 5.908, 9.671], [5.734, 8.957, 10.886], [2.183, 6.984, 5.854], [3.866, 6.94, 7.895], [1.631, 2.174, 9.666], [10.342, 7.681, 10.435], [2.953, 0.927, 11.541], [9.058, 6.115, 8.564], [2.793, 9.945, 10.821], [5.565, 9.463, 7.487], [1.804, 0.98, 8.611], [0.433, 5.214, 10.308], [3.583, 2.873, 5.832], [0.832, 9.074, 6.493], [9.463, 2.238, 10.255], [8.568, 6.41, 7.053], [2.027, 10.104, 9.413], [7.041, 9.083, 8.049], [3.903, 4.361, 8.129], [9.964, 8.64, 12.922], [1.005, 6.893, 8.166], [4.42, 4.039, 6.614], [9.868, 6.897, 6.164], [7.71, 6.298, 11.218], [6.893, 1.028, 11.602], [9.535, 0.22, 5.485], [8.294, 2.97, 8.114], [0.576, 1.803, 12.174], [4.254, 9.419, 10.462], [8.001, 0.454, 6.018], [0.483, 0.132, 6.22], [3.167, 1.306, 6.04], [6.786, 10.088, 5.28], [8.024, 4.979, 6.431], [1.857, 5.115, 11.144], [5.625, 4.91, 12.077], [6.766, 3.764, 12.026], [7.524, 7.674, 7.295], [7.779, 2.079, 5.839], [0.487, 0.898, 7.666], [6.801, 8.903, 9.648], [7.939, 3.912, 13.082], [7.997, 10.326, 7.547], [5.934, 3.531, 6.821], [3.774, 6.914, 6.251], [8.019, 2.578, 9.635], [1.908, 2.139, 11.262], [1.806, 9.03, 11.733], [7.532, 3.424, 6.763], [5.521, 7.586, 11.676], [3.947, 5.738, 9.002], [5.308, 9.598, 5.89], [4.627, 8.132, 5.539], [0.841, 7.464, 6.642], [4.285, 0.281, 5.473], [7.091, 1.255, 9.998], [6.269, 10.087, 11.957], [10.143, 10.253, 10.815], [9.757, 1.185, 11.43], [4.343, 5.45, 5.786], [10.439, 6.481, 9.349], [6.148, 6.172, 11.123], [7.306, 3.733, 10.477], [1.676, 5.878, 12.538], [2.379, 3.637, 11.567], [2.883, 5.857, 10.175], [8.389, 1.002, 12.31], [1.712, 0.873, 5.408], [2.07, 5.769, 14.175], [6.069, 2.259, 12.261], [4.212, 3.064, 21.244], [7.246, 8.128, 17.298], [5.764, 3.095, 17.633], [9.412, 8.311, 23.198], [1.865, 8.378, 17.88], [10.709, 3.059, 22.826], [2.798, 8.312, 21.725], [5.461, 3.06, 22.828], [6.932, 10.06, 21.436], [7.111, 1.47, 17.66], [0.57, 3.271, 17.401], [9.461, 6.559, 21.24], [9.619, 10.02, 18.992], [9.412, 1.313, 23.198], [10.709, 6.559, 22.826], [10.71, 10.059, 22.827], [8.046, 1.31, 21.722], [0.552, 2.9, 15.406], [3.095, 8.238, 19.599], [1.848, 4.85, 18.07], [3.214, 6.483, 17.63], [9.461, 10.059, 21.241], [4.163, 8.313, 23.201], [6.96, 4.782, 17.784], [8.032, 10.1, 17.537], [4.162, 4.816, 23.202], [2.796, 4.813, 21.726], [4.588, 6.642, 19.13], [2.613, 8.408, 15.975], [1.353, 4.81, 23.248], [4.162, 1.313, 23.201], [9.412, 4.812, 23.199], [1.684, 6.562, 21.437], [9.657, 4.546, 15.176], [9.463, 3.06, 21.24], [6.606, 8.309, 23.246], [8.29, 1.38, 19.515], [6.934, 3.059, 21.437], [8.371, 3.092, 17.482], [5.46, 10.059, 22.827], [9.676, 3.048, 19.102], [8.31, 8.232, 19.435], [6.605, 1.31, 23.249], [8.441, 6.326, 17.567], [1.683, 3.06, 21.439], [1.684, 10.062, 21.438], [8.047, 4.81, 21.723], [1.817, 1.405, 15.734], [2.796, 1.311, 21.726], [9.696, 6.58, 19.197], [10.829, 8.315, 19.357], [8.046, 8.31, 21.723], [4.378, 10.054, 19.223], [3.065, 4.805, 19.639], [3.138, 3.287, 17.551], [4.212, 10.061, 21.242], [5.46, 6.559, 22.826], [6.933, 6.56, 21.436], [4.212, 6.563, 21.242], [5.562, 4.87, 19.342], [3.085, 1.428, 19.601], [1.354, 8.31, 23.25], [8.301, 4.754, 19.567], [10.76, 1.284, 19.112], [4.403, 3.047, 19.128], [10.864, 4.794, 19.427], [5.823, 6.507, 17.396], [1.354, 1.309, 23.25], [8.707, 8.079, 15.737], [6.605, 4.809, 23.248], [5.584, 8.496, 18.835], [5.951, 8.672, 15.871], [3.062, 10.107, 17.791], [4.542, 3.443, 15.453], [1.962, 4.192, 14.623], [0.618, 6.532, 17.535], [9.8, 6.415, 15.96], [3.601, 6.139, 14.546], [9.569, 1.738, 14.9], [0.855, 6.69, 14.71], [0.48, 9.863, 17.378], [4.305, 7.43, 15.921], [7.73, 10.053, 14.623], [1.823, 1.225, 17.784], [9.407, 6.025, 12.744], [8.042, 3.234, 15.046], [0.894, 9.678, 14.893], [6.734, 4.56, 15.759], [6.813, 1.582, 15.656], [5.576, 1.09, 18.943]]}, "run_times": ["melt and quench of 2 cells with the learned potential PET-MAD, 64 runs (162 atoms): 1,805 to 4,701 s each on 4 vCPUs (AMD EPYC, Intel Xeon).", "r²SCAN relaxation, 128 runs (162 atoms): 118 to 1,779 s each on 16 vCPUs (AMD EPYC, Intel Xeon).", "HSE06 single point, 4 runs (162 atoms): 430 to 992 s each on 16 vCPUs (AMD EPYC, Intel Xeon)."]}